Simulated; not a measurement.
{"formula": "FeGeF4", "space_group": "Pmn2_1", "property": "band gap", "method": {"name": "HSE06, without phonons or spin–orbit coupling", "program": "dft", "known_error": "In our tests on 44 magnetic insulators of 3d metals, HSE06 missed the measured gap, mostly an edge of absorption, by 0.7 eV on average, and was usually too wide."}, "notes": ["Excitations within a partly filled d shell can absorb light far below this gap.", "Coordinates of k are in the reciprocal axes of the conventional cell.", "The remaining notes are on the crystal's structure and ground state.", "r²SCAN+U can choose the wrong magnetic order, or give one to a crystal that really has none."], "caution": "The crystal's structure or ground state is in some doubt; see the notes after the results.", "values": {"band_gap_eV": 4.18, "gap_type": "indirect", "valence_top_at": "zone-boundary point k = (0.5, 0.5, 0.5)", "conduction_bottom_at": "zone-boundary point k = (0, 0.5, 0)", "least_direct_gap_eV": 4.25, "least_direct_gap_at": "zone-boundary point k = (0, 0.5, 0)", "sizes_of_the_largest_moments_within_atomic_spheres_μB": {"Fe": 3.38}}, "structure": {"cell": {"a": 5.884, "b": 5.479, "c": 5.377}, "sites": [["Fe", "2a", 0, 0.0397, 0], ["Ge", "2a", 0, 0.5914, 0.425], ["F", "2a", 0, 0.3805, 0.0839], ["F", "2a", 0, 0.8063, 0.7304], ["F", "4b", 0.2058, 0.8223, 0.2617]], "relaxed_in": "r²SCAN+U (U = 2.5 eV on Fe)", "starting_structure": "a calculated one from the Alexandria database"}, "ground_state": {"method": "r²SCAN+U", "program": "dft", "energy_above_hull_meV_per_atom": 142, "band_gap_eV": 3.46, "magnetic_order": "antiferromagnetic"}, "notes_on_the_results": {"notes": ["The remaining notes are on the crystal's structure and ground state.", "Another structure of this formula, one from Alexandria in space group C2/c, lies 18 meV per atom below the crystal."]}, "run_times": {"this_property": ["HSE06 single point with band energies (12 atoms, 36 k-points, bands at 7 k-points, spin-polarised): 33 s on 16 vCPUs (AMD EPYC)."]}}